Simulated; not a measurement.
{"formula": "BaCaZnF6", "space_group": "Imma", "property": "elastic stiffness", "method": {"name": "r²SCAN, from the stresses under strains of about 1% with the atoms relaxed, at 0 K", "program": "dft", "known_error": "In our tests of r²SCAN on semiconductors and insulators without moments, the bulk modulus was typically 6% from the measured one (167 crystals), and the shear modulus 4%, mostly too high (57)."}, "notes": ["The constants are the independent ones, in Voigt's notation, with x along a and y in the plane of a and b.", "The first three moduli are a polycrystal's, as Hill's means of Reuss's and Voigt's bounds, and they give the sound speeds and the Debye temperature. The hydrostatic bulk modulus is a single crystal's, in the limit of zero pressure. The minimum conductivity is Cahill's estimate of what vibrations alone would carry in the same solid fully disordered, at high temperature, and isn't the crystal's.", "An elastically stable crystal can still have unstable vibrations.", "The remaining notes are on the crystal's structure and ground state.", "The gap of a halide in r²SCAN is typically 25 to 35% too narrow, by our tests."], "caution": "Some of these results are doubtful; see the notes after them.", "structure": {"cell": {"a": 7.146, "b": 7.309, "c": 10.106}, "sites": [["Ba", "4e", 0, 0.25, 0.5859], ["Ca", "4a", 0, 0, 0], ["Zn", "4c", 0.25, 0.25, 0.25], ["F", "4e", 0, 0.25, 0.1511], ["F", "4e", 0, 0.25, 0.8663], ["F", "16j", 0.201, 0.0568, 0.3845]], "relaxed_in": "r²SCAN", "starting_structure": "a calculated one from the Alexandria database"}, "values": {"bulk_modulus_GPa": 74.6, "shear_modulus_GPa": 27.5, "young_modulus_GPa": 73.4, "poisson_ratio": 0.34, "elastically_stable": true, "elastic_constants_GPa": {"C11": 105, "C12": 56.2, "C13": 34.7, "C22": 144, "C23": 58.2, "C33": 139, "C44": 31.2, "C55": 9.0, "C66": 41.4}, "density_g_per_cm3": 4.49, "hydrostatic_bulk_modulus_GPa": 73.0, "bulk_modulus_bounds_GPa": [73.0, 76.2], "shear_modulus_bounds_GPa": [22.7, 32.2], "universal_anisotropy_index": 2.1, "bulk_over_shear_modulus": 2.72, "young_moduli_along_x_y_z_GPa": [81.4, 101, 114], "linear_compressibilities_along_x_y_z_per_TPa": [6.73, 2.53, 4.45], "longitudinal_sound_speed_km_per_s": 4.98, "transverse_sound_speed_km_per_s": 2.47, "mean_sound_speed_km_per_s": 2.78, "debye_temperature_K": 338, "minimum_lattice_thermal_conductivity_W_per_m_K": 0.92}, "ground_state": {"method": "r²SCAN", "program": "dft", "energy_above_hull_meV_per_atom": 61, "magnetic_order": "none"}, "notes_on_the_results": {"notes": ["The crystal is so anisotropic that its polycrystal's shear modulus, and what follows from that, is only a rough guide."]}, "run_times": {"this_property": ["r²SCAN relaxation in a fixed cell for the elastic constants, 7 runs (18 atoms, 72 k-points): from 8 s (1 step) to 14 s (4 steps) on 16 vCPUs (AMD EPYC), summing to 85 s."]}}